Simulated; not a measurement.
{"formula": "LaZrOSe2", "space_group": "C2/m", "property": "band gap", "method": {"name": "HSE06, without phonons or spin–orbit coupling", "program": "dft", "known_error": "We have no test on such magnets, and in our tests on 44 magnetic insulators of 3d metals HSE06 missed the measured gap by 0.7 eV on average."}, "notes": ["The least direct gap is taken within one spin.", "Whether the gap is direct is judged in the zone of the magnetic cell, which is 4 times as large as the crystal's primitive cell and folds its bands.", "The remaining notes are on the crystal's structure and ground state.", "r²SCAN can give a metal moments that are too large, or that the real one lacks, and can choose the wrong order."], "caution": "The crystal's structure or ground state is in some doubt; see the notes after the results.", "values": {"band_gap_eV": 0.39, "gap_type": "indirect", "least_direct_gap_eV": 0.65, "sizes_of_the_largest_moments_within_atomic_spheres_μB": {"Zr": 0.39}}, "structure": {"cell": {"a": 12.16, "b": 3.911, "c": 9.012, "beta": 92.45}, "sites": [["La", "4i", 0.2298, 0, 0.3064], ["Zr", "2a", 0, 0, 0], ["Zr", "2d", 0, 0.5, 0.5], ["O", "4i", 0.3357, 0, 0.5577], ["Se", "4i", 0.0601, 0, 0.7073], ["Se", "4i", 0.354, 0, 0.9383]], "relaxed_in": "r²SCAN", "starting_structure": "a calculated one from the Open Quantum Materials Database"}, "ground_state": {"method": "r²SCAN", "program": "dft", "energy_above_hull_meV_per_atom": 123, "band_gap_eV": 0.0, "magnetic_order": "ferrimagnetic", "kind_of_order_is_decided_in_this_method": false}, "notes_on_the_results": {"notes": ["Both edges belong to the spin of the positive moments.", "The remaining notes are on the crystal's structure and ground state.", "In its magnetic order, a distortion shifts atoms by up to 0.02 Å, which is averaged out in the structure that is given.", "The ground state's bands, in r²SCAN, touch or overlap only slightly, and that functional can close a real gap."]}, "run_times": {"this_property": ["HSE06 single point with band energies, 2 runs (40 atoms, 6 k-points, spin-polarised): 3.3 min (bands at 7 k-points) and 3.5 min (bands at 8 k-points) on 32 vCPUs (Intel Xeon)."]}}